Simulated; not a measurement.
{"formula": "YMg2Pt", "space_group": "Cmcm", "property": "orbital make-up of the electronic states", "method": {"name": "r²SCAN, with Löwdin's projections of the states", "program": "our DFT code", "known_error": "In our tests on 61 crystals, our DFT code and VASP agreed within 0.05 eV on a centre and 1 point on a share nine times in ten, but another choice of orbitals often changes a share by 10 to 60% of itself, and typically moves a centre by 0.1 eV, or by 0.3 for an early metal's d and 0.7 for a metal's p."}, "notes": ["Our DFT code projects the states on free atoms' orbitals, made orthogonal by Löwdin's method, and our own script averages over energy, so counts and shares are approximate.", "A shell's centre is the mean energy of the middle 80% of its filled states, over all its element's atoms, and its marks are the means around their 10% and 90% points. Its count includes its share of the bonds, so a formally empty shell has one too.", "Energies are from the Fermi level, and states are counted down to −12 eV, or −17 for Y 4d. A shell may have gaps between its marks, so its centre is a mean and needn't be a level. Weight in a distant band can pull a mark far out, and the centre too.", "Densities of states are of both spins, and are converged to about 5%, except beside narrow peaks and in dips. Those at the Fermi level are averaged over about 0.1 eV, so beside a steep edge they take in its tail.", "The d shell of Y is wide enough to take in part of the neighbours' states, so its weight in the filled states and at the Fermi level can be too high.", "These states are calculated without spin–orbit coupling, which would split Pt 5d."], "caution": "Some of these results are doubtful; see the notes after them.", "structure": {"cell": {"a": 4.189, "b": 10.077, "c": 8.26}, "sites": [["Y", "4c", 0, 0.0595, 0.25], ["Mg", "8f", 0, 0.3477, 0.0553], ["Pt", "4c", 0, 0.7645, 0.25]], "relaxed_in": "r²SCAN", "starting_structure": "a calculated one from the Alexandria database"}, "values": {"filled_shells": {"Y 4d": {"electrons_per_atom": 2.4, "centre_eV": -2.09, "lower_mark_eV": -4.4, "upper_mark_eV": -0.3}, "Pt 5d": {"electrons_per_atom": 9.3, "centre_eV": -3.57, "lower_mark_eV": -4.2, "upper_mark_eV": -2.7}}, "states_at_the_fermi_level_per_eV_per_atom": 0.52, "mean_states_per_eV_per_atom_in_ranges_from_the_fermi_level": {"−1.5 to 0 eV": 0.46, "−0.3 to 0 eV": 0.53, "0 to 0.3 eV": 0.53, "0 to 1.5 eV": 0.52}, "shares_at_the_fermi_level_percent": {"Y 4d": 45, "Pt 5d": 7, "the rest": 48}, "states_at_the_fermi_level_per_eV_per_atom_of_its_element": {"Y 4d": 0.95, "Pt 5d": 0.15}}, "ground_state": {"method": "r²SCAN", "program": "our DFT code", "energy_above_hull_meV_per_atom": 9, "magnetic_order": "none"}, "notes_on_the_results": {"notes": ["Within 1.5 eV of the Fermi level the density of states, per eV and atom and averaged over about 0.1 eV, is highest (0.83) at the upper end of that range. Within 1.5 eV of the Fermi level it is lowest (0.31) at the lower end of that range.", "The rest of the states lies in shells that aren't named, such as most elements' outer s, or in no orbital, as between the atoms. At the Fermi level it is so large that the named shells are a poor description. Most metals' empty p shells aren't projected on, so their neighbours' counts and shares take in part of that weight."]}, "run_times": {"this_property": ["Our DFT code, r²SCAN single point with density of states (8 atoms, 405 k-points, 2,312-point k-mesh for the density of states): 22 s on 16 vCPUs (AMD EPYC)."]}}